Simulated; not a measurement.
{"material": "Si₀.₃₇₅Ge₀.₆₂₅/Si₀.₇₅Ge₀.₂₅ on Si₀.₇₅Ge₀.₂₅(001)", "family": "junctions of silicon, germanium and tin", "design": {"substrate": "Si0.75Ge0.25", "face": "001", "first": "Si0.375Ge0.625", "second": "Si0.75Ge0.25"}, "junction": "Si₀.₃₇₅Ge₀.₆₂₅/Si₀.₇₅Ge₀.₂₅ on Si₀.₇₅Ge₀.₂₅(001)", "substrate": "Si0.75Ge0.25", "face": "001", "method": "VASP. Each layer is strained to the substrate's lattice and relaxed in r²SCAN+rVV10. Its band edges are HSE06's, plus the shift that spin–orbit coupling gives the valence edge in r²SCAN. A superlattice of the two, relaxed in r²SCAN, lines them up. An alloy's conduction edge is the centre of its lowest unfolded valley. Its valence edge comes from the centre of its cell's three top levels, split again by the standard three-band formula, with its parents' calculated splitting under this strain and the cell's own strength of spin–orbit coupling.", "check_against_measurements": {"summary": "Against 19 measured junctions on (001), the barrier for holes missed by 0.10 eV on average, which passed narrowly. Most were measured by only one laboratory each, 17 have pure silicon as one side, and only three differ in tin, by up to 10%. The four barriers for electrons all join silicon to alloys with at most 35% germanium, so those in germanium-rich or tin alloys are unchecked, as are junctions of germanium with its tin alloys, the (110) face and the gaps.", "properties": {"barrier for holes": {"bar": "met", "least_change_taken_as_resolved": "0.2 eV"}, "barrier for electrons": {"bar": "missed, with only four measured junctions against the six needed, though those were 0.05 eV off on average", "least_change_taken_as_resolved": "0.2 eV"}}}, "limits": "The atoms are at rest and the interfaces abrupt. Each layer is taken as coherent and uniform, whether or not it could be grown so. This method's gaps are mostly too small, by up to about 0.3 eV in cubic III–V compounds, 0.5 in cubic II–VI ones and 0.9 in ZnO, so it can close a narrow gap that is really open. Against the centre of the top levels in cells of 256 atoms, in r²SCAN without spin–orbit coupling, an alloy's valence edge was mostly within 0.04 eV, but up to 0.12 too low in alloys of very unlike anions, whose highest, partly localised level lay up to 0.18 above it. The small cell also mixes the valleys, so the conduction edge can lie 0.3 eV above the cell's lowest level, and is then uncertain by about 0.1.", "definition": "A barrier is the step in energy that a carrier meets in passing from the first layer into the second, as the mean of the superlattice's two interfaces. For electrons it is the second layer's conduction edge less the first's, and for holes the first layer's valence edge less the second's.", "barriers_eV": {"HSE06": {"electrons": -0.182, "holes": 0.358}, "HSE06 with spin–orbit coupling": {"electrons": -0.182, "holes": 0.388}}, "alignment_as_calculated": "of type II, with electrons in the second layer and holes in the first, whose edges lie 0.63 eV apart, though its smaller barrier is near enough to zero for the method's error to change the type", "first_layer": {"material": "Si0.375Ge0.625", "cell": "one special quasirandom structure of 32 atoms", "unstrained_a_by_Vegards_law_A": 5.568, "mean_strain_in_plane_percent": -1.47, "strain_along_growth_axis_percent": 0.82, "mean_tensile_stress_in_plane_GPa": -2.2, "mean_bond_lengths_A": {"Ge–Ge": 2.424, "Si–Ge": 2.383, "Si–Si": 2.351}, "band_gap_eV": {"HSE06": 0.883, "HSE06 with spin–orbit coupling": 0.814}, "HSE06_valleys_above_conduction_edge_eV": {"Δ": [0.0, 0.0, 0.18], "X": [0.13, 0.12, 0.27], "L": [0.41, 0.38, 0.41, 0.42], "Γ": [1.35]}, "splitting_of_top_two_valence_bands_from_its_parents_under_this_strain_eV": 0.09, "small_cells_own_highest_level_above_the_valence_edge_eV": -0.001, "structure_before_relaxing": {"cell_A": [[7.758, 0.0, 0.0], [0.0, 7.758, 0.0], [0.0, 0.0, 11.292]], "symbols": ["Si", "Ge", "Ge", "Ge", "Ge", "Ge", "Si", "Ge", "Si", "Ge", "Si", "Ge", "Ge", "Ge", "Ge", "Ge", "Si", "Si", "Si", "Ge", "Ge", "Ge", "Ge", "Si", "Si", "Ge", "Ge", "Si", "Ge", "Si", "Ge", "Si"], "positions_A": [[0.0, 0.0, 0.706], [1.94, 0.0, 2.117], [1.94, 1.94, 3.529], [0.0, 1.94, 4.94], [0.0, 0.0, 6.352], [1.94, 0.0, 7.764], [1.94, 1.94, 9.175], [0.0, 1.94, 10.587], [0.0, 3.879, 0.706], [1.94, 3.879, 2.117], [1.94, 5.819, 3.529], [0.0, 5.819, 4.94], [0.0, 3.879, 6.352], [1.94, 3.879, 7.764], [1.94, 5.819, 9.175], [0.0, 5.819, 10.587], [3.879, 0.0, 0.706], [5.819, 0.0, 2.117], [5.819, 1.94, 3.529], [3.879, 1.94, 4.94], [3.879, 0.0, 6.352], [5.819, 0.0, 7.764], [5.819, 1.94, 9.175], [3.879, 1.94, 10.587], [3.879, 3.879, 0.706], [5.819, 3.879, 2.117], [5.819, 5.819, 3.529], [3.879, 5.819, 4.94], [3.879, 3.879, 6.352], [5.819, 3.879, 7.764], [5.819, 5.819, 9.175], [3.879, 5.819, 10.587]]}, "structure_after_relaxing": {"cell_A": [[7.758, 0.0, 0.0], [0.0, 7.758, 0.0], [0.0, 0.0, 11.227]], "symbols": ["Si", "Ge", "Ge", "Ge", "Ge", "Ge", "Si", "Ge", "Si", "Ge", "Si", "Ge", "Ge", "Ge", "Ge", "Ge", "Si", "Si", "Si", "Ge", "Ge", "Ge", "Ge", "Si", "Si", "Ge", "Ge", "Si", "Ge", "Si", "Ge", "Si"], "positions_A": [[-0.025, 0.002, 0.729], [1.95, -0.031, 2.078], [1.943, 1.944, 3.484], [-0.035, 1.941, 4.878], [0.005, 0.003, 6.32], [1.952, 0.028, 7.754], [1.969, 1.937, 9.169], [0.022, 1.939, 10.553], [0.003, 3.879, 0.713], [1.951, 3.911, 2.075], [1.968, 5.814, 3.505], [0.023, 5.816, 4.884], [-0.026, 3.876, 6.339], [1.951, 3.853, 7.754], [1.966, 5.823, 9.174], [-0.012, 5.82, 10.576], [3.904, 0.004, 0.683], [5.808, 0.023, 2.073], [5.814, 1.915, 3.456], [3.913, 1.941, 4.877], [3.874, -0.024, 6.285], [5.807, -0.008, 7.73], [5.788, 1.966, 9.139], [3.859, 1.94, 10.552], [3.877, 3.876, 0.666], [5.808, 3.853, 2.071], [5.79, 5.843, 3.479], [3.858, 5.816, 4.883], [3.905, 3.902, 6.305], [5.807, 3.886, 7.73], [5.792, 5.792, 9.145], [3.891, 5.82, 10.574]]}}, "second_layer": {"material": "Si0.75Ge0.25", "cell": "one special quasirandom structure of 32 atoms", "unstrained_a_by_Vegards_law_A": 5.486, "mean_strain_in_plane_percent": 0.0, "strain_along_growth_axis_percent": -0.18, "mean_tensile_stress_in_plane_GPa": 0.2, "mean_bond_lengths_A": {"Ge–Ge": 2.429, "Si–Ge": 2.39, "Si–Si": 2.358}, "band_gap_eV": {"HSE06": 1.059, "HSE06 with spin–orbit coupling": 1.02}, "HSE06_valleys_above_conduction_edge_eV": {"Δ": [0.03, 0.04, 0.0], "X": [0.12, 0.16, 0.09], "L": [0.78, 0.79, 0.78, 0.79], "Γ": [2.09]}, "splitting_of_top_two_valence_bands_from_its_parents_under_this_strain_eV": 0.0, "small_cells_own_highest_level_above_the_valence_edge_eV": 0.005, "structure_before_relaxing": {"cell_A": [[7.758, 0.0, 0.0], [0.0, 7.758, 0.0], [0.0, 0.0, 10.972]], "symbols": ["Si", "Si", "Si", "Ge", "Ge", "Si", "Si", "Si", "Si", "Si", "Si", "Si", "Ge", "Si", "Ge", "Si", "Si", "Si", "Si", "Si", "Ge", "Si", "Si", "Si", "Si", "Ge", "Ge", "Si", "Si", "Ge", "Si", "Si"], "positions_A": [[0.0, 0.0, 0.686], [1.94, 0.0, 2.057], [1.94, 1.94, 3.429], [0.0, 1.94, 4.8], [0.0, 0.0, 6.172], [1.94, 0.0, 7.543], [1.94, 1.94, 8.915], [0.0, 1.94, 10.286], [0.0, 3.879, 0.686], [1.94, 3.879, 2.057], [1.94, 5.819, 3.429], [0.0, 5.819, 4.8], [0.0, 3.879, 6.172], [1.94, 3.879, 7.543], [1.94, 5.819, 8.915], [0.0, 5.819, 10.286], [3.879, 0.0, 0.686], [5.819, 0.0, 2.057], [5.819, 1.94, 3.429], [3.879, 1.94, 4.8], [3.879, 0.0, 6.172], [5.819, 0.0, 7.543], [5.819, 1.94, 8.915], [3.879, 1.94, 10.286], [3.879, 3.879, 0.686], [5.819, 3.879, 2.057], [5.819, 5.819, 3.429], [3.879, 5.819, 4.8], [3.879, 3.879, 6.172], [5.819, 3.879, 7.543], [5.819, 5.819, 8.915], [3.879, 5.819, 10.286]]}, "structure_after_relaxing": {"cell_A": [[7.758, 0.0, 0.0], [0.0, 7.758, 0.0], [0.0, 0.0, 10.953]], "symbols": ["Si", "Si", "Si", "Ge", "Ge", "Si", "Si", "Si", "Si", "Si", "Si", "Si", "Ge", "Si", "Ge", "Si", "Si", "Si", "Si", "Si", "Ge", "Si", "Si", "Si", "Si", "Ge", "Ge", "Si", "Si", "Ge", "Si", "Si"], "positions_A": [[0.004, 0.008, 0.691], [1.947, -0.003, 2.044], [1.967, 1.939, 3.381], [0.002, 1.931, 4.744], [0.004, -0.018, 6.189], [1.944, 0.024, 7.559], [1.944, 1.939, 8.907], [0.011, 1.937, 10.267], [0.024, 3.873, 0.664], [1.943, 3.882, 2.037], [1.944, 5.82, 3.403], [0.031, 5.826, 4.774], [0.025, 3.896, 6.16], [1.967, 3.855, 7.538], [1.947, 5.819, 8.914], [-0.016, 5.822, 10.293], [3.875, 0.003, 0.685], [5.811, 0.023, 2.03], [5.79, 1.919, 3.407], [3.874, 1.955, 4.767], [3.875, 0.006, 6.167], [5.814, -0.003, 7.576], [5.816, 1.92, 8.933], [3.87, 1.933, 10.272], [3.856, 3.877, 0.659], [5.816, 3.854, 2.023], [5.815, 5.84, 3.431], [3.848, 5.802, 4.793], [3.855, 3.872, 6.14], [5.789, 3.883, 7.554], [5.812, 5.839, 8.94], [3.896, 5.826, 10.298]]}}, "superlattice_before_relaxing": {"cell_A": [[7.758, 0.0, 0.0], [0.0, 7.758, 0.0], [0.0, 0.0, 33.27]], "symbols": ["Si", "Ge", "Ge", "Ge", "Ge", "Ge", "Si", "Ge", "Si", "Ge", "Si", "Ge", "Ge", "Ge", "Ge", "Ge", "Si", "Si", "Si", "Ge", "Ge", "Ge", "Ge", "Si", "Si", "Ge", "Ge", "Si", "Ge", "Si", "Ge", "Si", "Si", "Ge", "Ge", "Ge", "Si", "Ge", "Si", "Ge", "Si", "Si", "Si", "Ge", "Si", "Ge", "Ge", "Si", "Si", "Si", "Si", "Ge", "Ge", "Si", "Si", "Si", "Si", "Si", "Si", "Si", "Ge", "Si", "Ge", "Si", "Si", "Si", "Si", "Si", "Ge", "Si", "Si", "Si", "Si", "Ge", "Ge", "Si", "Si", "Ge", "Si", "Si", "Si", "Si", "Si", "Ge", "Si", "Si", "Si", "Si", "Si", "Si", "Si", "Si", "Si", "Ge", "Ge", "Si"], "positions_A": [[7.734, 0.002, 0.729], [1.95, 7.728, 2.078], [1.943, 1.944, 3.484], [7.723, 1.941, 4.878], [0.005, 0.003, 6.32], [1.952, 0.028, 7.754], [1.969, 1.937, 9.169], [0.022, 1.939, 10.553], [0.003, 3.879, 0.713], [1.951, 3.911, 2.075], [1.968, 5.814, 3.505], [0.023, 5.816, 4.884], [7.733, 3.876, 6.339], [1.951, 3.853, 7.754], [1.966, 5.823, 9.174], [7.746, 5.82, 10.576], [3.904, 0.004, 0.683], [5.808, 0.023, 2.073], [5.814, 1.915, 3.456], [3.913, 1.941, 4.877], [3.874, 7.735, 6.285], [5.807, 7.751, 7.73], [5.788, 1.966, 9.139], [3.859, 1.94, 10.552], [3.877, 3.876, 0.666], [5.808, 3.853, 2.071], [5.79, 5.843, 3.479], [3.858, 5.816, 4.883], [3.905, 3.902, 6.305], [5.807, 3.886, 7.73], [5.792, 5.792, 9.145], [3.891, 5.82, 10.574], [7.734, 0.002, 11.956], [1.95, 7.728, 13.305], [1.943, 1.944, 14.711], [7.723, 1.941, 16.105], [0.003, 3.879, 11.94], [1.951, 3.911, 13.303], [1.968, 5.814, 14.732], [0.023, 5.816, 16.111], [3.904, 0.004, 11.91], [5.808, 0.023, 13.3], [5.814, 1.915, 14.684], [3.913, 1.941, 16.104], [3.877, 3.876, 11.893], [5.808, 3.853, 13.298], [5.79, 5.843, 14.706], [3.858, 5.816, 16.11], [0.004, 0.008, 17.531], [1.947, 7.756, 18.884], [1.967, 1.939, 20.222], [0.002, 1.931, 21.585], [0.004, 7.74, 23.03], [1.944, 0.024, 24.4], [1.944, 1.939, 25.748], [0.011, 1.937, 27.108], [0.024, 3.873, 17.505], [1.943, 3.882, 18.878], [1.944, 5.82, 20.244], [0.031, 5.826, 21.615], [0.025, 3.896, 23.001], [1.967, 3.855, 24.378], [1.947, 5.819, 25.754], [7.742, 5.822, 27.134], [3.875, 0.003, 17.526], [5.811, 0.023, 18.871], [5.79, 1.919, 20.247], [3.874, 1.955, 21.607], [3.875, 0.006, 23.008], [5.814, 7.755, 24.416], [5.816, 1.92, 25.774], [3.87, 1.933, 27.113], [3.856, 3.877, 17.5], [5.816, 3.854, 18.863], [5.815, 5.84, 20.272], [3.848, 5.802, 21.634], [3.855, 3.872, 22.98], [5.789, 3.883, 24.395], [5.812, 5.839, 25.781], [3.896, 5.826, 27.139], [0.004, 0.008, 28.484], [1.947, 7.756, 29.837], [1.967, 1.939, 31.174], [0.002, 1.931, 32.538], [0.024, 3.873, 28.458], [1.943, 3.882, 29.83], [1.944, 5.82, 31.196], [0.031, 5.826, 32.567], [3.875, 0.003, 28.478], [5.811, 0.023, 29.824], [5.79, 1.919, 31.2], [3.874, 1.955, 32.56], [3.856, 3.877, 28.453], [5.816, 3.854, 29.816], [5.815, 5.84, 31.224], [3.848, 5.802, 32.587]]}, "superlattice_after_relaxing": {"cell_A": [[7.758, 0.0, 0.0], [0.0, 7.758, 0.0], [0.0, 0.0, 33.27]], "symbols": ["Si", "Ge", "Ge", "Ge", "Ge", "Ge", "Si", "Ge", "Si", "Ge", "Si", "Ge", "Ge", "Ge", "Ge", "Ge", "Si", "Si", "Si", "Ge", "Ge", "Ge", "Ge", "Si", "Si", "Ge", "Ge", "Si", "Ge", "Si", "Ge", "Si", "Si", "Ge", "Ge", "Ge", "Si", "Ge", "Si", "Ge", "Si", "Si", "Si", "Ge", "Si", "Ge", "Ge", "Si", "Si", "Si", "Si", "Ge", "Ge", "Si", "Si", "Si", "Si", "Si", "Si", "Si", "Ge", "Si", "Ge", "Si", "Si", "Si", "Si", "Si", "Ge", "Si", "Si", "Si", "Si", "Ge", "Ge", "Si", "Si", "Ge", "Si", "Si", "Si", "Si", "Si", "Ge", "Si", "Si", "Si", "Si", "Si", "Si", "Si", "Si", "Si", "Ge", "Ge", "Si"], "positions_A": [[7.748, -0.029, 0.701], [1.948, 7.726, 2.073], [1.937, 1.95, 3.466], [7.718, 1.942, 4.862], [0.005, 0.004, 6.31], [1.953, 0.029, 7.747], [1.97, 1.937, 9.168], [0.021, 1.942, 10.555], [0.004, 3.908, 0.664], [1.949, 3.912, 2.044], [1.97, 5.808, 3.49], [0.024, 5.814, 4.872], [7.73, 3.874, 6.331], [1.952, 3.851, 7.747], [1.966, 5.822, 9.173], [7.742, 5.818, 10.579], [3.892, 0.001, 0.671], [5.812, 0.011, 2.043], [5.82, 1.916, 3.419], [3.918, 1.942, 4.851], [3.875, 7.737, 6.27], [5.806, 7.751, 7.723], [5.787, 1.968, 9.136], [3.86, 1.942, 10.555], [3.877, 3.878, 0.634], [5.812, 3.866, 2.037], [5.789, 5.844, 3.466], [3.858, 5.814, 4.871], [3.906, 3.899, 6.292], [5.805, 3.886, 7.723], [5.79, 5.789, 9.141], [3.893, 5.817, 10.576], [7.728, 0.003, 11.958], [1.95, 7.726, 13.295], [1.943, 1.929, 14.713], [7.735, 1.927, 16.131], [0.002, 3.878, 11.951], [1.95, 3.912, 13.321], [1.966, 5.83, 14.739], [0.024, 5.831, 16.133], [3.909, 0.005, 11.91], [5.807, 0.028, 13.314], [5.812, 1.913, 14.714], [3.899, 1.93, 16.136], [3.876, 3.876, 11.905], [5.808, 3.849, 13.316], [5.79, 5.845, 14.719], [3.855, 5.829, 16.125], [0.001, 0.001, 17.549], [1.952, 7.755, 18.881], [1.974, 1.94, 20.216], [-0.001, 1.932, 21.57], [0.004, 7.744, 23.031], [1.944, 0.027, 24.405], [1.945, 1.94, 25.755], [0.013, 1.939, 27.113], [0.023, 3.878, 17.507], [1.947, 3.883, 18.869], [1.944, 5.818, 20.242], [0.035, 5.826, 21.619], [0.026, 3.893, 23.001], [1.968, 3.852, 24.382], [1.948, 5.818, 25.759], [7.743, 5.82, 27.141], [3.875, -0.03, 17.513], [5.803, 0.006, 18.868], [5.781, 1.921, 20.226], [3.877, 1.956, 21.605], [3.876, 0.008, 23.011], [5.814, 7.756, 24.424], [5.815, 1.92, 25.783], [3.868, 1.934, 27.123], [3.854, 3.909, 17.482], [5.81, 3.873, 18.853], [5.814, 5.84, 20.286], [3.843, 5.801, 21.64], [3.855, 3.87, 22.983], [5.788, 3.882, 24.401], [5.812, 5.839, 25.79], [3.896, 5.826, 27.151], [0.007, 0.009, 28.483], [1.941, 7.755, 29.846], [1.961, 1.934, 31.188], [0.01, 1.93, 32.585], [0.027, 3.872, 28.469], [1.943, 3.883, 29.849], [1.94, 5.825, 31.213], [0.021, 5.829, 32.589], [3.874, 0.006, 28.491], [5.819, 0.03, 29.823], [5.799, 1.912, 31.22], [3.871, 1.929, 32.57], [3.854, 3.875, 28.467], [5.818, 3.847, 29.828], [5.821, 5.848, 31.216], [3.861, 5.829, 32.585]]}, "run_times": ["r²SCAN+rVV10 relaxation of a strained layer in VASP, 2 runs (32 atoms): 1,095 to 1,881 s each on 16 vCPUs (AMD EPYC, Intel Xeon).", "r²SCAN and HSE06 levels of a strained layer in VASP, 2 runs (32 atoms): 1,542 to 1,753 s each on 16 vCPUs (AMD EPYC).", "r²SCAN levels of a strained layer, without and with spin–orbit coupling, in VASP, 2 runs (32 atoms): 342 to 720 s each on 16 vCPUs (AMD EPYC, Intel Xeon).", "r²SCAN relaxation of the superlattice in VASP (96 atoms): 538 s on 60 vCPUs (Intel Xeon)."]}